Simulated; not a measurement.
{"formula": "SrFe3O(PO4)3", "space_group": "P2_1/m", "property": "relaxed structure and formation energy", "method": {"name": "r²SCAN+U (U = 2.5 eV on Fe)", "program": "dft", "known_error": "On oxides and halides with a U in our tests, it missed measured formation enthalpies by 0.03 eV per atom and volumes by 1% on average. Its competing phases and elements may have used any of our builds. Put on one zero, their energies agreed within 0.13 meV per atom in nine of ten, but about one magnetic run in fifty ended in another state."}, "notes": ["A learned potential took the relaxation's first steps, and DFT finished it. No distortion of lower symmetry was looked for, except any that an order of spins or orbitals brings, so the crystal may be unstable against one.", "The hull is built from a list of measured and predicted phases of these elements, in the same method. Most of those were relaxed by a learned potential and then loosely by DFT, which in a few left the potential's cell as it was.", "The energies of the metals with a U, and of O₂, F₂ and Cl₂, each have a shift that is fitted to measured formation enthalpies.", "A label such as Fe1 counts that element's sites, in the structure's order.", "The formation energy is relative to fcc Sr (ferromagnetic in r²SCAN, unlike the real metal; the moments lower that metal by about 8 meV per Sr atom), Fe's fitted energy, black P (measured enthalpies usually start from red P or else from white P, which lies higher) and O₂'s fitted energy.", "Our list of phases has no other structure of this formula, so none was compared.", "In our tests on oxides, the gap in r²SCAN with a U missed measured ones by 0.5 eV on average, and was about as often too wide as too narrow.", "r²SCAN+U can choose the wrong magnetic order, or give one to a crystal that really has none."], "caution": "Some of these results are doubtful; see the notes after them.", "structure": {"cell": {"a": 7.594, "b": 6.377, "c": 10.347, "beta": 99.67}, "sites": [["Sr", "2e", 0.3326, 0.25, 0.7983], ["Fe", "2a", 0, 0, 0], ["Fe", "2e", 0.3474, 0.25, 0.1974], ["Fe", "2e", 0.7883, 0.25, 0.44], ["P", "2e", 0.2156, 0.25, 0.4807], ["P", "2e", 0.6857, 0.25, 0.1148], ["P", "2e", 0.7453, 0.25, 0.7626], ["O", "2e", 0.0236, 0.25, 0.4042], ["O", "2e", 0.1228, 0.25, 0.0904], ["O", "2e", 0.3475, 0.25, 0.3861], ["O", "2e", 0.494, 0.25, 0.0395], ["O", "2e", 0.6497, 0.25, 0.2584], ["O", "2e", 0.7973, 0.25, 0.6271], ["O", "2e", 0.9215, 0.25, 0.8662], ["O", "4f", 0.2097, 0.5527, 0.9097], ["O", "4f", 0.2467, 0.0594, 0.5745], ["O", "4f", 0.3686, 0.5613, 0.2119]], "relaxed_in": "r²SCAN+U (U = 2.5 eV on Fe)", "before_relaxation": {"source": "a measured one from the Crystallography Open Database", "space_group": "P2_1/m", "cell": {"a": 7.54, "b": 6.348, "c": 10.316, "beta": 99.74}, "sites": [["Sr", "2e", 0.3307, 0.25, 0.7983], ["Fe", "2a", 0, 0, 0], ["Fe", "2e", 0.3477, 0.25, 0.1981], ["Fe", "2e", 0.7881, 0.25, 0.44], ["P", "2e", 0.2163, 0.25, 0.4807], ["P", "2e", 0.6859, 0.25, 0.1144], ["P", "2e", 0.7455, 0.25, 0.7615], ["O", "2e", 0.0236, 0.25, 0.4042], ["O", "2e", 0.1221, 0.25, 0.0907], ["O", "2e", 0.3486, 0.25, 0.387], ["O", "2e", 0.4928, 0.25, 0.0399], ["O", "2e", 0.6508, 0.25, 0.2583], ["O", "2e", 0.7981, 0.25, 0.6262], ["O", "2e", 0.9233, 0.25, 0.8656], ["O", "4f", 0.2098, 0.5524, 0.9104], ["O", "4f", 0.248, 0.0598, 0.5746], ["O", "4f", 0.3688, 0.5612, 0.2126]]}}, "values": {"formation_energy_eV_per_atom": -2.405, "energy_above_hull_meV_per_atom": 0, "band_gap_eV": 2.31, "gap_is_direct": false, "least_direct_gap_eV": 2.4, "density_g_per_cm3": 3.74, "volume_Å3_per_atom": 12.35, "magnetic_order": "ferrimagnetic", "kind_of_order_is_decided_in_this_method": false, "net_moment_μB_per_formula_unit": 5.0, "dimensions_of_bonding": 3, "is_polar": false, "nearest_neighbours_Å": {"P–O": 1.51, "Fe–O": 1.87, "Sr–O": 2.51}, "neighbours": {"Sr": "10 O (7 at 2.51 to 2.60 and 3 at 3.25 to 3.31 Å) [3 more O at 3.65 to 3.74 Å]", "Fe1 and Fe2": "6 O at 1.87 to 2.28 Å [FeO₆ octahedron, uneven bonds, angles 65 to 116°]", "Fe3": "5 O (1 at 1.88, 1 at 1.93 and 3 at 1.99 Å) [FeO₅ square pyramid]", "P1, P2 and P3": "4 O at 1.51 to 1.57 Å", "O1, O3 and O6": "1 P at 1.51 to 1.54 Å and 1 Fe at 1.88 to 1.95 Å (P–O–Fe 138 to 163°)", "O2": "3 Fe (1 at 1.87 and 2 at 2.00 Å)", "O4, O8, O9 and O10": "1 P at 1.53 to 1.55 Å, 1 Fe at 1.99 to 2.13 Å (P–O–Fe 101 to 139°) and 1 Sr at 2.51 to 2.60 Å", "O5": "1 P at 1.56 Å and 2 Fe at 1.99 and 2.28 Å", "O7": "1 P at 1.57 Å, 2 Fe at 2.13 Å and 1 Sr at 3.31 Å"}, "shortest_distances_of_other_pairs_Å": {"Fe–Fe": 3.19, "Sr–P": 3.22, "Sr–Fe": 3.88}, "lowest_mixture_of_other_formulas": [{"formula": "FePO4", "space_group": "P-1", "share_of_atoms": 0.6, "formation_energy_eV_per_atom": -2.197, "structure_is_from": "the Materials Project"}, {"formula": "Sr2P2O7", "space_group": "Pnma", "share_of_atoms": 0.275, "formation_energy_eV_per_atom": -3.117, "structure_is_from": "the Materials Project"}, {"formula": "Fe2O3", "space_group": "R-3c", "share_of_atoms": 0.125, "formation_energy_eV_per_atom": -1.703, "structure_is_from": "the Materials Project"}], "energy_above_that_mixture_meV_per_atom": -16}, "measured": ["Measured at an unlisted temperature: a = 7.540 Å, b = 6.348 Å, c = 10.316 Å and β = 99.74° (Morozov et al., Journal of Solid State Chemistry 170, 411, 2003; COD 1531869). The relaxed volume is 1.5% larger. In the measured cell, the relaxed fractional coordinates put every atom within 0.02 Å of its measured place.", "Measured: volume 12.16 Å³/atom (diffraction)."], "notes_on_the_results": {"notes": ["Through its 10 O, Sr shares edges with 6 Fe and 4 P, and corners with 2 Sr, 1 Fe and 2 P. Through its 6 O, Fe1 shares edges with 2 Sr and 2 Fe, and corners with 2 Fe (Fe–O–Fe 126°) and 4 P. Through its 6 O, Fe2 shares edges with 2 Sr and 1 P, and corners with 1 Sr, 3 Fe (Fe–O–Fe 126 to 128°) and 3 P. Through its 5 O, Fe3 shares edges with 2 Sr, and corners with 1 Fe (Fe–O–Fe 128°) and 5 P. Through its 4 O, P1 shares an edge with 1 Sr, and corners with 4 Fe. Through its 4 O, P2 shares edges with 2 Sr and 1 Fe, and corners with 1 Sr and 3 Fe. Through its 4 O, P3 shares an edge with 1 Sr, and corners with 1 Sr and 5 Fe.", "The FePO₄ in the mixture lies 17 meV per atom below a measured form, which is in space group P3_121 (COD 1518115).", "The relaxed crystal is itself among the listed phases, one from the Materials Project, and the Materials Project or the COD lists a sample in its space group.", "The magnetic order is undecided, since the lowest states are too close to rank with confidence.", "Occupations of the d shells' natural orbitals, out of 1 for each spin, with U = 2.5 eV on Fe: Fe1, majority 1.00 × 2, 0.99 × 3 and minority 0.28, 0.20, 0.12, 0.07, 0.06; Fe2, majority 1.00, 0.99 × 4 and minority 0.24, 0.21, 0.13, 0.11, 0.07; Fe3, majority 0.99 × 5 and minority 0.22, 0.19, 0.12, 0.11, 0.08.", "The band gap runs from the top of the valence bands at Γ in the majority spin to the bottom of the conduction bands at the zone-boundary point k = (0.5, 0, −0.5) in the other. The least direct gap within one spin lies at the zone-boundary point k = (0, 0, 0.5). Here k is in the reciprocal axes of the conventional cell."]}, "run_times": {"relaxation_and_ground_state": ["The learned potential PET-OMat, first guess at the structure, which DFT may not use (40 atoms): 14 s on 4 vCPUs (AMD EPYC).", "r²SCAN+U single point, 45 runs (spin-polarised): from 9 s (40 atoms, 24 k-points, light settings) to 68 s (80 atoms, 48 k-points) on 16 vCPUs (AMD EPYC), summing to 16 min.", "r²SCAN+U relaxation, 3 runs (spin-polarised, 7 steps): from 25 s (40 atoms, 18 k-points) to 47 s (80 atoms, 12 k-points) on 16 vCPUs (AMD EPYC), summing to 1.7 min.", "r²SCAN+U single point (40 atoms, 18 k-points, light settings): 44 s on 4 vCPUs (AMD EPYC).", "r²SCAN+U single point with band energies, 2 runs (40 atoms, 96 k-points, spin-polarised): 61 s (bands at 48 k-points) and 74 s (bands at 60 k-points) on 16 vCPUs (AMD EPYC).", "Together these used 5.3 vCPU-hours."]}}